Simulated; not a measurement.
{"formula": "MgTi2O2(PO4)2", "space_group": "P2_1/c", "property": "point defect", "of": {"defect": "Cl on O's site", "site": ["O", "4e", 0.2313, 0.1607, 1.0015]}, "method": {"name": "HSE06 supercell at one k-point, with the atoms held where r²SCAN left them after a search in PBEsol, and corrected for its size", "program": "VASP 6.6.1, with our DFT code for the band gap and the permittivities, and pydefect 0.10.1 for the correction", "known_error": "Twenty donors' levels were 0.13 eV from measured ones on average, but the eight deeper than 0.1 eV were 0.3 off and the worst 1.2."}, "notes": ["Only the nearest neighbours are listed, so longer bonds may be left out.", "In such a compound of Ti, HSE06's gap may be too wide as well as too narrow, and the levels' depths err with it.", "The remaining notes are on the crystal's structure and ground state.", "In a wide-gap oxide of Ti, V, Nb, Ta, Mo or W, the gap in r²SCAN is typically 0 to 15% below the measured edge of absorption, by our tests."], "caution": "Some of these results are doubtful; see the notes after them.", "structure": {"cell": {"a": 7.36, "b": 7.404, "c": 7.323, "beta": 119.47}, "sites": [["Mg", "2a", 0, 0, 0], ["Ti", "4e", 0.2665, 0.2225, 0.793], ["P", "4e", 0.2444, 0.6216, 0.9947], ["O", "4e", 0.0593, 0.7481, 0.4134], ["O", "4e", 0.2139, 0.0034, 0.3136], ["O", "4e", 0.2313, 0.1607, 1.0015], ["O", "4e", 0.2592, 0.5083, 0.1768], ["O", "4e", 0.443, 0.7336, 0.0716]], "relaxed_in": "r²SCAN", "starting_structure": "a calculated one from the Materials Project"}, "values": {"host_band_gap_eV": 5.07, "stable_charges": [1, 0], "further_charges_may_be_stable": true, "transition_levels": [{"charges": "+1/0", "above_valence_band_eV": 3.68, "below_conduction_band_eV": 1.39}]}, "ground_state": {"method": "r²SCAN", "program": "our DFT code", "energy_above_hull_meV_per_atom": 0, "magnetic_order": "none"}, "notes_on_the_results": {"notes": ["Charges from +1 to −1 were calculated, in a supercell of 90 atoms whose images lie 10.4 Å apart. There, at one mean-value k-point, away from Γ, VASP relaxed twelve defect structures with PBEsol, and then, with r²SCAN, the best at each charge that the defect held. A relaxation stops, often at its first step in the second functional, once it is predicted to gain under 4 meV more in the first or 8 meV in the second, and that gain is counted. One that runs out of steps may have up to 50 meV left. The size correction (after Kumagai and Oba) uses a static permittivity of 8.9 to 14.2 by axis. Of three sites it is on the one that is lowest at a charge of +1, by 1.32 and 2.20 eV in PBEsol. Its other charges were started only there, and on another site its levels may differ. Of the five sites that O has, only three were calculated.", "VASP then ran HSE06 on two of the defect's structures and on the perfect cell, with the atoms held. Those are the states that were stable in r²SCAN or might become so, and the hybrid hasn't tested any other charge. The valence-band top is the perfect cell's highest level, moved by r²SCAN's step from its k-point to the true top, and the gap of 5.1 eV is HSE06's by our DFT code.", "As the Fermi level rises through the gap, the defect's charge goes from +1 to 0. (+1/0) lies 3.68 eV above the valence-band top and 1.39 eV below the conduction-band bottom. No negative state was found to be stable in the gap (but no starting structure put a second electron into the first one's distortion).", "Counting from the valence-band top, the study from r²SCAN's energies, in the same gap, has (+1/0) at 3.68 eV. That study's energy at a charge of 0 isn't plain r²SCAN's, whose self-interaction tends to spread a carrier. The trapped electron's energy is taken from its orbital, as calculated in the same structure without that carrier.", "At a charge of +1, it has 2 Ti at 2.34 to 2.51 Å, 1 Mg at 2.40 Å and 2 O at 2.69 to 2.79 Å, where O had 2 Ti at 1.73 to 2.20 Å, 1 Mg at 2.07 Å and 2 O at 2.62 to 2.78 Å, and lies 0.5 Å off the site. At a charge of 0, with one unpaired electron and 93% of the atoms' spin on one Ti, it has 2 Ti at 2.33 to 2.48 Å, 1 Mg at 2.38 Å and 2 O at 2.66 to 2.79 Å, where O had 2 Ti at 1.73 to 2.20 Å, 1 Mg at 2.07 Å and 2 O at 2.62 to 2.78 Å, and lies 0.6 Å off the site.", "With self-interaction taken out, the study in r²SCAN traps an electron 1.39 eV from the conduction-band bottom, at a charge of 0. Methods can differ by half an eV or more on such a carrier, even on one structure.", "At a charge of −1 the extra electrons spread widely from each of the search's usual starting structures that settled in PBEsol, whose conduction band lies too low. So four distorted starting structures were relaxed again at a k-point where that band lies 0.08 eV higher. None gave a settled structure with those electrons localised in the gap. A DX centre isn't ruled out."]}, "run_times": {"this_property": ["Our DFT code, r²SCAN single point (30 atoms, 36 k-points): 15 s on 4 vCPUs (AMD EPYC).", "Our DFT code, HSE06 single point with band energies (30 atoms, 20 k-points, bands at 3 k-points): 1.8 min on 16 vCPUs (AMD EPYC).", "Our DFT code, r²SCAN single point with band energies (30 atoms, 64 k-points, bands at 4 k-points): 7 s on 16 vCPUs (AMD EPYC).", "Our DFT code, r²SCAN DFPT Γ-point phonons, permittivity and Born charges with their ground state (30 atoms, 36 k-points, further k-points of its own for the field's response): 82 s on 16 vCPUs (AMD EPYC).", "pydefect, finite-size charge corrections, 16 runs: 2 to 3 s each on 4 vCPUs (AMD EPYC), summing to 36 s.", "Its runs, timed or not, include those on the perfect crystal, and the semilocal search for the defect's structures."]}}